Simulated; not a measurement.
{"formula": "Tb2CuGe6", "space_group": "Amm2", "property": "plasma frequency and Fermi velocity", "method": {"name": "r²SCAN", "program": "Our DFT code and BoltzTraP2 26.3.1", "known_error": "In our tests on 28 metals, its plasma frequencies missed the measured ones by 13% in the median and were mostly too high, most of all in the magnets Fe and FeSn, at 1.7 and 2.6 times the measured."}, "notes": ["BoltzTraP2 interpolated the bands from 3934 irreducible k-points. The sums over the Fermi surface are at 300 K, without spin–orbit coupling. The plasma frequency is Drude's, unscreened. All electrons are taken to have one mean free path λ, which isn't calculated. Correlations that make electrons heavier are left out.", "The remaining notes are on the crystal's structure and ground state.", "Tb is calculated as trivalent, with its 4f electrons held in the core, so their moment and levels are left out. Its PAW file is pslibrary's, regenerated with an added f projector that was set by agreement with VASP."], "values": {"plasma_frequency_eV": 3.9, "rms_fermi_velocity_1e5_m_per_s": 7.29, "resistivity_times_mean_free_path_1e-16_ohm_m2": 25.6, "lowest_plasma_frequency_eV": 2.89, "highest_plasma_frequency_eV": 4.42, "resistivity_times_mean_free_path_along_best_axis_1e-16_ohm_m2": 21.6, "resistivity_times_mean_free_path_along_worst_axis_1e-16_ohm_m2": 37.0}, "structure": {"cell": {"a": 4.086, "b": 4.013, "c": 21.344}, "sites": [["Tb", "2a", 0, 0, 0], ["Tb", "2a", 0, 0, 0.3339], ["Cu", "2b", 0.5, 0, 0.5556], ["Ge", "2a", 0, 0, 0.6148], ["Ge", "2a", 0, 0, 0.73], ["Ge", "2b", 0.5, 0, 0.1154], ["Ge", "2b", 0.5, 0, 0.2309], ["Ge", "2b", 0.5, 0, 0.4473], ["Ge", "2b", 0.5, 0, 0.8764]], "relaxed_in": "r²SCAN", "starting_structure": "a calculated one from the Materials Project"}, "ground_state": {"method": "r²SCAN", "program": "our DFT code", "energy_above_hull_meV_per_atom": 56, "magnetic_order_without_4f_moments": "none"}, "notes_on_the_results": {"notes": ["The plasma frequency is 4.42 eV along b, 4.21 along a and 2.89 along c, with a root mean square of 3.90. On their own k-mesh, these sums have 0.21 states per eV and atom at the Fermi level.", "The resistivity times λ is 21.6 × 10⁻¹⁶ Ω m² along b, 22.7 along a and 37.0 along c, with a harmonic mean of 25.6."]}, "run_times": {"this_property": ["Our DFT code, r²SCAN single point with band energies (9 atoms, 240 k-points, bands at 96 k-points): 37 s on 4 vCPUs (AMD EPYC).", "Our DFT code, r²SCAN single point with band energies, 9 runs (9 atoms, 240 k-points): from 17 s (bands at 320 k-points) to 85 s (bands at 1,967 k-points) on 16 vCPUs (AMD EPYC), summing to 6.3 min.", "BoltzTraP2, band interpolation and Boltzmann transport, 4 runs (9 atoms): from 5 s (4 bands, 96 irreducible k-points) to 14 s (5 bands, 1,440 irreducible k-points) on 4 vCPUs, summing to 31 s.", "BoltzTraP2, band interpolation and Boltzmann transport (9 atoms, 5 bands, 3,934 irreducible k-points): 2.2 min on 32 vCPUs (AMD EPYC).", "Together these used 2.9 vCPU-hours."]}}